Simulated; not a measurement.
{"formula": "BaMo2TeO9", "space_group": "P2_1", "property": "electronic permittivity and Born charges", "method": {"name": "HSE06 perturbation theory, with the ions held, on the structure from r²SCAN", "program": "dft", "known_error": "In our tests of HSE06 on 19 crystals without moments, the electronic permittivity was typically 2% from the measured one, and at worst 35% too low."}, "notes": ["The indices and the reflectance, at normal incidence, hold well below the gap and above the vibrations, and the polarisability is by Clausius and Mossotti's relation. A single permittivity is a mean over directions, and the single index and the reflectance follow from the mean electronic permittivity. The principal indices are listed lowest first, and the birefringence is their spread.", "Tensors have x along a and y in the plane of a and b, and a Born tensor is that of the atom at its site's listed position, with a row for each direction of the field. An element's sites are numbered in the structure's order.", "The structure's stability wasn't tested in HSE06.", "The values leave out spin–orbit coupling.", "The remaining notes are on the crystal's structure and ground state.", "In a wide-gap oxide of Ti, V, Nb, Ta, Mo or W, the gap in r²SCAN is typically 0 to 15% below the measured edge of absorption, by our tests."], "structure": {"cell": {"a": 5.566, "b": 7.488, "c": 8.852, "beta": 90.74}, "sites": [["Ba", "2a", 0.2221, 0, 0.4333], ["Mo", "2a", 0.2759, 0.5273, 0.2719], ["Mo", "2a", 0.2893, 0.7065, 0.8254], ["Te", "2a", 0.1168, 0.2682, 0.9227], ["O", "2a", 0.0029, 0.1492, 0.6947], ["O", "2a", 0.0393, 0.4864, 0.8312], ["O", "2a", 0.0484, 0.3492, 0.1289], ["O", "2a", 0.2103, 0.6868, 0.0578], ["O", "2a", 0.211, 0.7237, 0.6343], ["O", "2a", 0.2737, 0.3727, 0.4183], ["O", "2a", 0.4716, 0.9081, 0.8566], ["O", "2a", 0.4844, 0.0495, 0.171], ["O", "2a", 0.4823, 0.6845, 0.3363]], "relaxed_in": "r²SCAN", "starting_structure": "a measured one from the Crystallography Open Database"}, "values": {"electronic_permittivity": 4.09, "refractive_index": 2.02, "principal_refractive_indices": [1.955, 2.034, 2.075], "birefringence": 0.12, "reflectance_below_the_gap": 0.114, "electronic_polarisability_Å3_per_formula_unit": 22.3, "electronic_permittivity_tensor": [[4.07, 0, 0.13], [0, 4.3, 0], [0.13, 0, 3.89]], "born_charges_e": [{"site": "Ba", "mean": 3.1, "tensor": [[2.64, -0.15, -0.08], [0.01, 2.93, -0.23], [0.1, -0.51, 3.72]]}, {"site": "Mo1", "mean": 5.72, "tensor": [[6.6, -0.34, -0.01], [-1.3, 6.33, 0.38], [1.15, -0.16, 4.22]]}, {"site": "Mo2", "mean": 5.67, "tensor": [[5.85, 1.3, 0.39], [0.87, 6.48, 0.15], [-0.25, -0.23, 4.68]]}, {"site": "Te", "mean": 3.82, "tensor": [[2.88, 0.84, 0.59], [0.42, 4.32, 0.71], [-0.2, 0.25, 4.27]]}, {"site": "O1", "mean": -2.37, "tensor": [[-2.85, -1.12, -0.19], [-1.54, -2.1, -0.6], [-0.57, -0.46, -2.14]]}, {"site": "O2", "mean": -2.08, "tensor": [[-1.39, -1.1, 0.03], [-0.35, -3.41, 0.53], [-0.21, 0.57, -1.45]]}, {"site": "O3", "mean": -2.25, "tensor": [[-2.35, -1.04, -0.32], [-0.68, -2.09, -0.72], [0.31, -0.69, -2.3]]}, {"site": "O4", "mean": -2.11, "tensor": [[-1.92, 0.24, 0.25], [0.72, -1.64, 0.71], [0.4, 0.47, -2.77]]}, {"site": "O5", "mean": -1.77, "tensor": [[-1.12, -0.12, -0.82], [-0.14, -1.08, 0.32], [-0.58, 0.33, -3.12]]}, {"site": "O6", "mean": -1.76, "tensor": [[-1.0, 0.05, 0.06], [0.06, -2.31, 1.07], [0.01, 1.14, -1.98]]}, {"site": "O7", "mean": -2.59, "tensor": [[-3.34, -2.36, 0.32], [-2.18, -3.36, 0.27], [0.34, 0.25, -1.06]]}, {"site": "O8", "mean": -1.55, "tensor": [[-1.88, -0.78, 0.15], [-0.94, -1.98, 0.02], [0.11, -0.06, -0.78]]}, {"site": "O9", "mean": -1.83, "tensor": [[-2.12, -0.92, -0.35], [-0.74, -2.1, -0.56], [-0.61, -0.71, -1.28]]}]}, "measured": ["Measured: size of the birefringence 0.97 (β, monoclinic, single crystal, at 499654 nm, size of n_z - n_y (dielectric axes), n_y larger, at 0.6 THz, terahertz time-domain spectroscopy).", "Measured: size of the birefringence 1.93 (β, monoclinic, single crystal, at 499654 nm, n_y - n_x (dielectric axes), at 0.6 THz, terahertz time-domain spectroscopy)."], "ground_state": {"method": "r²SCAN", "program": "dft", "energy_above_hull_meV_per_atom": 4, "magnetic_order": "none"}, "run_times": {"this_property": ["HSE06 single point (26 atoms, 8 k-points): 52 s on 16 vCPUs (Intel Xeon).", "HSE06 DFPT permittivity and Born charges with their ground state (26 atoms, 8 k-points, further k-points of its own for the field's response): 3.4 min on 16 vCPUs (Intel Xeon).", "Together these used 69 vCPU-minutes."]}}